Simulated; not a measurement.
{"formula": "Sc2Cu5Al5", "space_group": "Pmmm", "property": "plasma frequency and Fermi velocity", "method": {"name": "r²SCAN", "program": "The DFT code and BoltzTraP2 26.3.1", "known_error": "In our tests on 28 metals, its plasma frequencies missed the measured ones by 13% in the median and were mostly too high, most of all in the magnets Fe and FeSn, at 1.7 and 2.6 times the measured."}, "notes": ["BoltzTraP2 interpolated the bands from 3432 irreducible k-points. The sums over the Fermi surface are at 300 K, without spin–orbit coupling. The plasma frequency is Drude's, unscreened. All electrons are taken to have one mean free path λ, which isn't calculated. Correlations that make electrons heavier are left out."], "structure": {"cell": {"a": 4.03, "b": 5.162, "c": 8.738}, "sites": [["Sc", "1a", 0, 0, 0], ["Sc", "1g", 0, 0.5, 0.5], ["Cu", "1d", 0.5, 0, 0.5], ["Cu", "2q", 0, 0, 0.3369], ["Cu", "2r", 0, 0.5, 0.1679], ["Al", "1f", 0.5, 0.5, 0], ["Al", "4v", 0.5, 0.2501, 0.2625]], "relaxed_in": "r²SCAN", "starting_structure": "a calculated one from the Alexandria database"}, "values": {"plasma_frequency_eV": 4.62, "rms_fermi_velocity_1e5_m_per_s": 6.36, "resistivity_times_mean_free_path_1e-16_ohm_m2": 15.2, "lowest_plasma_frequency_eV": 4.4, "highest_plasma_frequency_eV": 5.01, "resistivity_times_mean_free_path_along_best_axis_1e-16_ohm_m2": 13.8, "resistivity_times_mean_free_path_along_worst_axis_1e-16_ohm_m2": 16.4}, "ground_state": {"method": "r²SCAN", "program": "dft", "energy_above_hull_meV_per_atom": 24, "magnetic_order": "none"}, "notes_on_the_results": {"notes": ["The plasma frequency is 5.01 eV along a, 4.42 along c and 4.40 along b, with a root mean square of 4.62. On their own k-mesh, these sums have 0.31 states per eV and atom at the Fermi level.", "The resistivity times λ is 13.8 × 10⁻¹⁶ Ω m² along a, 15.7 along b and 16.4 along c, with a harmonic mean of 15.2."]}, "run_times": {"this_property": ["r²SCAN single point with band energies, 13 runs (12 atoms, 252 k-points): from 13 s (bands at 90 k-points) to 25 s (bands at 858 k-points) on 16 vCPUs, summing to 4.0 min.", "BoltzTraP2, band interpolation and Boltzmann transport, 4 runs (12 atoms, 6 bands): from 6 s (90 irreducible k-points) to 12 s (1,314 irreducible k-points) on 4 vCPUs (Intel Xeon), summing to 31 s.", "BoltzTraP2, band interpolation and Boltzmann transport (12 atoms, 6 bands, 3,432 irreducible k-points): 40 s on 32 vCPUs (Intel Xeon).", "Together these used 87 vCPU-minutes."]}}